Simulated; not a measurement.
{"formula": "Ti4Fe3Co2", "space_group": "P-3m1", "property": "Bader charges", "method": {"name": "r²SCAN, with Bader's analysis of the density", "program": "our DFT code", "known_error": "In our tests on over 100 crystals, our DFT code's and VASP's mean charges of an element differed by 0.01 e in the median, and by about 0.3 e at most, in perchlorates, where our DFT code's match a calculation with all the electrons."}, "notes": ["Sites are numbered by element in the order of the structure's list, and are given only where an element's atoms differ by 0.05 e or more.", "A Bader charge is not an oxidation state: in a salt it's usually smaller, and in an alloy it also counts how the atoms share the space.", "Our own script averages the atoms' charges, and gives any maximum of the density on a bond between two like atoms of a non-metal or metalloid to those atoms.", "Electrons between the atoms, as in an electride, count as an atom's unless the density has a maximum there.", "The remaining notes are on the crystal's structure and ground state.", "r²SCAN puts the magnetic metals Cr, Fe and Co too low in energy beside many of their compounds, so one that has been made can seem unstable, most of all where that element is among its competing phases.", "r²SCAN can give a metal moments that are too large, or that the real one lacks, and can choose the wrong order."], "values": {"mean_charges_e": {"Ti": 1.24, "Fe": -0.87, "Co": -1.18}, "charges_of_unlike_sites_e": {"Ti1": 1.22, "Ti2": 1.27, "Fe1": -1.32, "Fe2": -0.65}, "mean_basin_volumes_Å3": {"Ti": 10.1, "Fe": 15.6, "Co": 16.2}}, "structure": {"cell": {"a": 4.193, "c": 7.847}, "sites": [["Ti", "2c", 0, 0, 0.3269], ["Ti", "2d", "1/3", "2/3", 0.1068], ["Fe", "1a", 0, 0, 0], ["Fe", "2d", "1/3", "2/3", 0.4563], ["Co", "2d", "1/3", "2/3", 0.7759]], "relaxed_in": "r²SCAN", "starting_structure": "a calculated one from the Alexandria database"}, "ground_state": {"method": "r²SCAN", "program": "our DFT code", "energy_above_hull_meV_per_atom": 49, "magnetic_order": "ferrimagnetic"}, "run_times": {"this_property": ["Our DFT code, r²SCAN single point with Bader charges (9 atoms, 972 k-points, spin-polarised): 42 s on 16 vCPUs (AMD EPYC)."]}}